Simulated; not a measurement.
{"formula": "SrO", "space_group": "Fm-3m", "property": "point defect", "of": {"defect": "interstitial Sr"}, "method": {"name": "r²SCAN supercell at one k-point, searched from several starting structures in PBEsol, relaxed in VASP, given its energies by single points in our DFT code, corrected for its size, and set against HSE06's band edges", "program": "VASP 6.6.1 for the supercells' structures, with our DFT code for their energies, our DFT code for the band edges and the permittivity, and pydefect 0.10.1 for the correction", "known_error": "This sort of defect wasn't checked systematically, but donors' levels deeper than 0.1 eV were 0.4 eV from measured ones on average, and anion vacancies' 0.6 eV; formation energies were 0.5 eV off for Schottky and Frenkel pairs, nearly all in halides, and a like calculation of neutral oxygen vacancies was 0.8 eV off. All those tests but the oxygen vacancies' had VASP's energies for the supercells, and not our DFT code's. The cells weren't relaxed again in our DFT code, which would usually change the energies only slightly."}, "notes": ["Charges from +2 to 0 were calculated, in a supercell of 54 atoms whose images lie 10.9 Å apart. There, at one mean-value k-point, away from Γ, VASP relaxed three defect structures with PBEsol, and then, with r²SCAN, the best at each charge that the defect held. A relaxation stops, often at its first step in the second functional, once it is predicted to gain under 4 meV more in the first or 8 meV in the second, and that gain is counted. One that runs out of steps may have up to 50 meV left. The size correction (after Kumagai and Oba) uses a static permittivity of 17.0.", "The remaining notes are on the crystal's structure and ground state.", "The gap in r²SCAN is typically 20 to 30% too narrow, by our tests."], "caution": "Some of these results are doubtful; see the notes after them.", "structure": {"cell": {"a": 5.16}, "sites": [["Sr", "4a", 0, 0, 0], ["O", "4b", 0.5, 0.5, 0.5]], "relaxed_in": "r²SCAN", "starting_structure": "a measured one from the Crystallography Open Database"}, "values": {"host_band_gap_eV": 4.8, "stable_charges": [2, 1, 0], "further_charges_may_be_stable": true, "transition_levels": [{"charges": "+2/+1", "above_valence_band_eV": 4.7, "below_conduction_band_eV": 0.1, "kind": "shallow donor"}, {"charges": "+1/0", "above_valence_band_eV": 4.77, "below_conduction_band_eV": 0.02, "kind": "shallow donor"}], "formation_energy_with_fermi_level_at_valence_band_top_eV": {"+2": -1.35, "+1": 3.35, "0": 8.12}, "formation_energy_with_fermi_level_in_mid_gap_eV": 3.44, "growth_for_these_energies": {"favours_the_defect": "most", "chemical_potentials_from_elements_at_0_K_eV": {"Sr": 0.0}, "in_equilibrium_with": ["elemental Sr"]}, "opposite_growth": {"chemical_potentials_from_elements_at_0_K_eV": {"Sr": -4.85}, "in_equilibrium_with": ["O₂ gas at 1000 K and 1 bar"], "adds_to_formation_energy_eV": 4.85}}, "ground_state": {"method": "r²SCAN", "program": "our DFT code", "energy_above_hull_meV_per_atom": 0, "magnetic_order": "none"}, "notes_on_the_results": {"notes": ["Aligned by the mean electrostatic potential, HSE06's valence-band top lies 0.74 eV below r²SCAN's, and its conduction-band bottom 0.31 eV above r²SCAN's, whose gap is 3.75 eV with the supercell's settings. Unless it is said below, a deep level stays put while those edges move, so its depth changes by that edge's shift.", "The formation energies and levels are from single points in our DFT code with r²SCAN, at the same k-point, on the structures that VASP relaxed: the perfect cell's and the defect's at charges of +2 and 0. The elements' energies are our DFT code's too, as the chemical potentials are. The structures, the spins, the orbitals that decide which states count and the band masses are VASP's. So are r²SCAN's own gap and band edges above.", "The level (+2/+1) is shallow: no deeper state of its electron was found by a search that began in PBEsol, and a hydrogen-like model with a calculated band mass of 0.51 free-electron masses binds it by roughly 0.096 eV. The level (+1/0) is shallow: no deeper state of its electron was found by a search that began in PBEsol, and a hydrogen-like model with a calculated band mass of 0.51 free-electron masses binds it by roughly 0.024 eV.", "At a charge of +2, it has 4 O at 2.28 Å and 4 Sr at 2.71 Å.", "No run was made at a negative charge, since the search stops where PBEsol shows no level of the defect's own for more electrons, so such a state isn't ruled out.", "O₂ is taken as no richer than at 1000 K and 1 bar, and all else is at 0 K. With the Fermi level less than 0.68 eV above the valence-band top its energy is below zero, so it would form until it had pushed the Fermi level back.", "Only the nearest neighbours are listed, so longer bonds may be left out. HSE06 often makes so wide a gap too narrow, by a few tenths of an eV or, in the widest, by over 2 eV, so levels may lie further from one edge or both than is given, and one just inside the true gap may be missed. The edges' error also passes into the formation energies of charged states, and of those with a shallow or localised carrier.", "The remaining notes are on the crystal's structure and ground state.", "Learned potentials relaxed some other structures of this formula and put them higher, and DFT didn't calculate them, so one may still be lower."]}, "run_times": {"this_property": ["Our DFT code, r²SCAN single point, 4 runs: from 2 s (2 atoms, 7×7×7 k-mesh) to 48 s (55 atoms, 1 k-point, charged cell) on 4 vCPUs, summing to 2.0 min.", "Our DFT code, HSE06 single point with band energies (2 atoms, 5×5×5 k-mesh, bands at 2 k-points): 4 s on 16 vCPUs (AMD EPYC).", "Our DFT code, r²SCAN single point with band energies (2 atoms, 8×8×8 k-mesh, bands at 4 k-points): 2 s on 4 vCPUs (AMD EPYC).", "Our DFT code, r²SCAN DFPT Γ-point phonons, permittivity and Born charges with their ground state (2 atoms, 7×7×7 k-mesh, 7×7×7 k-mesh for the density and further k-points of its own for the field's response): 7 s on 4 vCPUs (AMD EPYC).", "pydefect, finite-size charge corrections, 3 runs: 2 s each on 4 vCPUs (Intel Xeon), summing to 6 s.", "Its runs, timed or not, include those on the perfect crystal, and any on an element, but not those behind its hull of competing phases."]}}